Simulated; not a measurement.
{"material": "amorphous Sn₅₉Zn₄₁ oxide", "family": "amorphous oxide semiconductors", "design": {"base": "Sn", "second": "Zn", "second_percent": 41, "third": null, "third_percent": 0, "fourth": null, "fourth_percent": 0}, "nominal_atomic_percent": {"O": 61.39, "Sn": 22.78, "Zn": 15.83}, "method": "One cell of this glass, which learned potentials quenched from the melt and DFT then relaxed. One cell's values scatter about the glass's. Springs kept the hot anions from pairing. So fast a quench leaves more disorder than a real glass has, and the composition may really crystallise or unmix. VASP then calculated the cells in r²SCAN+rVV10 at one k-point, without spin. A cell counts as relaxed if no force is over 0.15 eV/Å. A learned potential proposes how the ions follow a strain or a field, and directions in which it slides are pinned. That can leave one cell's modulus a fifth too high. The moduli are Voigt's averages, an upper bound. Neighbours are counted within 1.32 times the cation's usual distance to its three nearest anions, and their means are over the cations. The mean bond length averages each kind of bond's median. The formation energy is from the elements' crystals and molecules, whose runs had their own cutoff and k-meshes, with no correction. The electrons' responses are plain r²SCAN's. The spectrum is of independent electrons on a finer mesh, with the empty bands raised by HSE06's shift. Tauc's line is fitted where α is 30,000 to 200,000 per cm, and no gap is given where it ends well below the cells' lowest transitions. The index is at 633 nm, from ε∞ in a finite field, with that spectrum's dispersion.", "check_against_measurements": {"summary": "Against measurements on dense films and bulk glasses of oxides and oxynitrides, this method's mean error, and its root-mean-square error in a change, were: density 1% low and 5% (45 cases); Young's modulus 18% low and 21% (29 cases); index 1% high and 3% (34 cases); dielectric constant κ 3% low and 37% (76 cases); Tauc gap 13% low and 23% (31 cases, and 1 with no value). Over amorphous materials of all sorts, they were 1% high and 2% for 50 bond lengths, and 1% high and 13% for 53 coordination numbers. No formation energy or thermal conductivity was compared.", "properties": {"density": {"bar": "met", "least_change_taken_as_resolved": "12%"}, "Young's modulus": {"bar": "missed, with an error in a change of 21% (23% among films), against a bar of 11% and 64% for predicting no change", "least_change_taken_as_resolved": "26%"}, "refractive index": {"bar": "missed, with an error in a change of 4.1% among films, against a bar of 3.5% and 19% for predicting no change", "least_change_taken_as_resolved": "7%"}, "dielectric constant κ": {"bar": "missed, with an error in a change of 37% (45% among films), against a bar of 15% and 90% for predicting no change", "least_change_taken_as_resolved": "57%"}, "mean bond length": {"bar": "missed, with an error in a change of 2.7% among films, against a bar of 2% and 22% for predicting no change", "least_change_taken_as_resolved": "4%"}, "mean coordination number": {"bar": "missed, with an error in a change of 13% (15% among films), against a bar of 10% and 69% for predicting no change", "least_change_taken_as_resolved": "17%"}}}, "atoms_in_the_cell": {"O": 62, "Sn": 23, "Zn": 16}, "density_g_per_cm3": 6.366, "youngs_modulus_gpa": 121.726, "mean_coordination": 5.282, "mean_bond_length_angstrom": 2.044, "formation_energy_ev_per_atom": -1.705, "bulk_modulus_gpa": 115.128, "shear_modulus_gpa": 45.977, "failures": [], "structure_from_the_learned_potential": {"cubic_cell_side_angstrom": 10.763, "positions_angstrom": {"O": [[9.236, 10.561, 4.693], [6.111, 9.965, 6.107], [1.006, 0.748, 6.553], [4.125, 5.058, 2.427], [9.094, 2.048, 6.141], [6.635, 9.796, 9.175], [1.357, 10.409, 0.701], [6.948, 9.239, 1.35], [1.901, 6.137, 10.198], [9.839, 5.601, 10.144], [5.382, 7.295, 6.996], [4.112, 0.37, 3.951], [8.452, 7.151, 1.374], [8.48, 10.521, 7.421], [0.179, 0.768, 9.107], [0.714, 3.776, 9.011], [6.661, 5.38, 1.784], [1.019, 0.301, 3.494], [3.148, 8.842, 6.261], [8.709, 3.004, 8.823], [10.419, 6.559, 7.914], [4.042, 8.999, 9.358], [6.45, 1.962, 6.718], [9.682, 10.288, 1.705], [8.124, 7.919, 6.424], [7.707, 8.554, 3.83], [6.376, 2.591, 1.648], [8.701, 3.765, 0.815], [1.16, 2.778, 4.343], [2.519, 8.559, 2.821], [2.825, 1.115, 9.594], [0.641, 2.375, 1.082], [1.619, 8.614, 8.653], [0.64, 4.992, 2.05], [5.089, 8.387, 3.695], [7.921, 5.021, 7.258], [0.796, 5.975, 4.269], [9.009, 5.349, 3.432], [7.214, 7.089, 9.225], [9.332, 2.717, 3.56], [6.485, 4.583, 9.974], [2.906, 3.292, 7.655], [6.592, 3.604, 4.216], [10.526, 4.596, 6.231], [9.554, 8.699, 9.587], [5.342, 4.527, 6.594], [0.401, 8.335, 5.932], [4.165, 3.044, 4.675], [10.36, 8.204, 3.385], [5.215, 7.298, 0.872], [6.438, 6.318, 4.364], [3.7, 3.841, 10.524], [4.505, 10.552, 0.855], [6.933, 0.862, 3.828], [5.742, 1.795, 9.708], [3.647, 2.161, 2.016], [8.509, 0.958, 10.584], [2.398, 6.133, 7.357], [4.084, 0.822, 7.209], [0.318, 7.819, 0.924], [3.312, 6.01, 4.731], [4.383, 6.002, 9.093]], "Sn": [[6.378, 8.109, 5.366], [0.342, 7.3, 9.71], [4.955, 5.25, 0.568], [0.783, 9.42, 2.343], [10.565, 4.202, 4.162], [7.629, 0.558, 5.739], [10.176, 6.596, 2.29], [4.088, 1.78, 0.118], [3.551, 7.703, 7.933], [7.833, 3.805, 2.625], [4.484, 2.675, 6.646], [6.639, 7.399, 2.483], [5.248, 1.885, 3.299], [6.204, 5.703, 8.099], [8.076, 8.709, 8.248], [2.573, 4.748, 8.979], [9.737, 4.64, 8.215], [4.966, 4.969, 4.455], [0.769, 6.426, 6.224], [5.534, 9.091, 10.678], [10.682, 1.223, 4.934], [7.454, 2.633, 10.419], [10.474, 0.84, 0.271]], "Zn": [[2.366, 10.027, 9.869], [7.591, 3.51, 6.099], [9.386, 1.288, 8.147], [1.59, 1.842, 8.212], [4.167, 10.426, 5.691], [7.981, 5.82, 10.727], [4.031, 9.773, 2.598], [8.776, 8.966, 0.563], [0.051, 4.062, 0.345], [1.802, 1.901, 2.62], [2.352, 5.559, 2.957], [8.077, 10.345, 2.883], [5.704, 0.425, 8.216], [1.249, 9.679, 6.967], [9.447, 8.601, 5.057], [3.233, 7.903, 4.483]]}}, "structure_relaxed_by_dft": {"cubic_cell_side_angstrom": 10.754, "positions_angstrom": {"O": [[9.227, 10.553, 4.68], [6.106, 9.962, 6.102], [0.997, 0.757, 6.548], [4.12, 5.045, 2.424], [9.089, 2.06, 6.126], [6.643, 9.789, 9.17], [1.36, 10.392, 0.701], [6.948, 9.233, 1.358], [1.912, 6.143, 10.192], [9.83, 5.604, 10.134], [5.375, 7.294, 6.993], [4.098, 0.365, 3.938], [8.442, 7.139, 1.38], [8.48, 10.512, 7.408], [0.186, 0.759, 9.1], [0.715, 3.779, 9.007], [6.648, 5.371, 1.787], [1.024, 0.297, 3.49], [3.138, 8.83, 6.257], [8.7, 3.003, 8.807], [10.413, 6.564, 7.908], [4.059, 9.012, 9.336], [6.443, 1.96, 6.71], [9.672, 10.281, 1.707], [8.113, 7.903, 6.425], [7.698, 8.545, 3.836], [6.358, 2.58, 1.631], [8.691, 3.763, 0.807], [1.158, 2.781, 4.336], [2.508, 8.527, 2.814], [2.823, 1.126, 9.598], [0.627, 2.37, 1.09], [1.63, 8.603, 8.645], [0.631, 4.98, 2.047], [5.08, 8.375, 3.688], [7.918, 5.032, 7.253], [0.78, 5.97, 4.268], [8.991, 5.338, 3.429], [7.212, 7.091, 9.222], [9.32, 2.707, 3.543], [6.473, 4.579, 9.955], [2.91, 3.293, 7.651], [6.581, 3.598, 4.208], [10.519, 4.583, 6.235], [9.56, 8.706, 9.581], [5.337, 4.525, 6.599], [0.393, 8.333, 5.942], [4.154, 3.032, 4.68], [10.35, 8.192, 3.388], [5.212, 7.296, 0.869], [6.426, 6.307, 4.366], [3.704, 3.841, 10.513], [4.51, 10.546, 0.852], [6.917, 0.863, 3.824], [5.739, 1.795, 9.68], [3.646, 2.157, 2.012], [8.5, 0.955, 10.58], [2.397, 6.123, 7.351], [4.061, 0.815, 7.198], [0.314, 7.81, 0.927], [3.3, 5.999, 4.733], [4.379, 6.007, 9.09]], "Sn": [[6.371, 8.1, 5.366], [0.348, 7.302, 9.707], [4.946, 5.258, 0.565], [0.778, 9.407, 2.342], [10.542, 4.196, 4.17], [7.625, 0.561, 5.731], [10.167, 6.586, 2.293], [4.104, 1.784, 0.118], [3.547, 7.698, 7.936], [7.82, 3.794, 2.616], [4.484, 2.669, 6.649], [6.636, 7.388, 2.488], [5.236, 1.881, 3.296], [6.2, 5.706, 8.094], [8.085, 8.707, 8.243], [2.574, 4.743, 8.975], [9.728, 4.643, 8.208], [4.951, 4.96, 4.452], [0.77, 6.425, 6.22], [5.541, 9.087, 10.669], [10.676, 1.221, 4.92], [7.448, 2.626, 10.397], [10.469, 0.832, 0.269]], "Zn": [[2.375, 10.023, 9.861], [7.589, 3.518, 6.095], [9.397, 1.291, 8.123], [1.597, 1.839, 8.205], [4.153, 10.41, 5.676], [7.974, 5.803, 10.726], [4.014, 9.754, 2.586], [8.774, 8.95, 0.568], [0.062, 4.057, 0.334], [1.806, 1.909, 2.612], [2.344, 5.555, 2.952], [8.06, 10.335, 2.872], [5.686, 0.4, 8.196], [1.268, 9.681, 6.954], [9.434, 8.592, 5.055], [3.228, 7.896, 4.481]]}}, "run_times": ["melt and quench on the learned potential PET-MAD-S 1.6 (with VASP's single points, to correct its pressure), 6 runs (101 atoms): 2,566 to 8,201 s each on 16 vCPUs (AMD EPYC, Intel Xeon).", "r²SCAN+rVV10 relaxation in VASP, 6 runs (101 atoms): 639 to 5,220 s each on 16 vCPUs (AMD EPYC, Intel Xeon).", "r²SCAN response to a field in VASP, 4 runs (101 atoms): 1,847 to 2,637 s each on 16 vCPUs (AMD EPYC).", "r²SCAN+rVV10 force constants in VASP, 4 runs (101 atoms): 1,510 to 3,048 s each on 16 vCPUs (AMD EPYC).", "r²SCAN+rVV10 elastic constants in VASP, 6 runs (101 atoms): 2,369 to 3,392 s each on 16 vCPUs (AMD EPYC, Intel Xeon).", "HSE06 levels in VASP, 4 runs (101 atoms): 202 to 362 s each on 16 vCPUs (AMD EPYC, Intel Xeon).", "r²SCAN optical spectrum in VASP, 4 runs (101 atoms): 1,348 to 2,323 s each on 16 vCPUs (AMD EPYC, Intel Xeon)."]}